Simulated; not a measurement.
{"series": "Loss of Br from InBrₙH₃₋ₙ as a radical, in the gas", "what_changes": "the number of Br ligands, n", "about": "These values are gathered from the members' own records, and the series may have further members that aren't given here. A pair of members is compared in the methods that have both. The methods disagree on it if two put it in opposite orders, each by more than any stated margin, and it's otherwise too close to tell if one is within that margin. Signs are counted likewise. A percentage is null where the mean size is within the margin. Agreement between methods doesn't show that they're right.", "quantities": [{"quantity": "the reaction's enthalpy at 298 K, in kJ/mol", "methods_and_checks": ["Single points, in Gaussian bases, on PBE0-D3(BJ) structures, with shared vibrational and spin–orbit terms. CCSD(T) is in a triple-zeta basis, with MP2's correction to quadruple zeta. A member may never have been made. The check that follows covers only the members that are marked as within it. On 36 measured main-group bond enthalpies (nearly all to H, halogens or alkyls, and none of them to Ga or In), ωB97M-V is off by a mean of 10 kJ/mol (3.1%), and passes the marks that were set beforehand."], "members": [{"member": "InH2Br", "ωB97M-V": 353.2, "PBE0-D3(BJ)": 356.3, "r²SCAN-D4": 357.6, "ωB97M(2)": 361.6, "CCSD(T)": 358.6}, {"member": "InHBr2", "ωB97M-V": 326.6, "PBE0-D3(BJ)": 327.7, "r²SCAN-D4": 327.5, "ωB97M(2)": 335.1, "CCSD(T)": 331.4}, {"member": "InBr3", "ωB97M-V": 300.7, "PBE0-D3(BJ)": 301.2, "r²SCAN-D4": 302.1, "ωB97M(2)": 310.7, "CCSD(T)": 306.2}], "agreement": {"margin": 4.0, "all methods": {"on_each_member's_sign": {"agree": 3, "disagree": 0}, "on_each_pair's_order": {"agree": 3, "disagree": 0}}, "PBE0-D3(BJ) against ωB97M-V": {"on_each_member's_sign": {"agree": 3, "disagree": 0}, "on_each_pair's_order": {"agree": 3, "disagree": 0}, "mean_difference": 1.57, "mean_absolute_difference_as_percent_of_the_mean_size": 0.5, "mean_absolute_difference_in_changes_between_members_as_percent_of_their_mean_size": 5.0}, "r²SCAN-D4 against ωB97M-V": {"on_each_member's_sign": {"agree": 3, "disagree": 0}, "on_each_pair's_order": {"agree": 3, "disagree": 0}, "mean_difference": 2.23, "mean_absolute_difference_as_percent_of_the_mean_size": 0.7, "mean_absolute_difference_in_changes_between_members_as_percent_of_their_mean_size": 6.7}, "ωB97M(2) against ωB97M-V": {"on_each_member's_sign": {"agree": 3, "disagree": 0}, "on_each_pair's_order": {"agree": 3, "disagree": 0}, "mean_difference": 8.97, "mean_absolute_difference_as_percent_of_the_mean_size": 2.7, "mean_absolute_difference_in_changes_between_members_as_percent_of_their_mean_size": 3.0}, "CCSD(T) against ωB97M-V": {"on_each_member's_sign": {"agree": 3, "disagree": 0}, "on_each_pair's_order": {"agree": 3, "disagree": 0}, "mean_difference": 5.23, "mean_absolute_difference_as_percent_of_the_mean_size": 1.6, "mean_absolute_difference_in_changes_between_members_as_percent_of_their_mean_size": 1.3}}}, {"quantity": "the length of the bond that breaks, in Å", "methods_and_checks": ["Relaxed in PBE0-D3(BJ), in the DFT code. On 33 measured gas-phase bond lengths, PBE0-D3(BJ) is off by a mean of 0.009 Å (0.5%), and passes the marks that were set beforehand."], "members": [{"member": "InH2Br", "PBE0-D3(BJ)": 2.481}, {"member": "InHBr2", "PBE0-D3(BJ)": 2.452}, {"member": "InBr3", "PBE0-D3(BJ)": 2.436}]}]}